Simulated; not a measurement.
{"formula": "IrSbSe", "space_group": "P2_13", "property": "electric field gradients and quadrupole couplings", "method": {"name": "r²SCAN", "program": "dft", "known_error": "These runs use's own PAW data, which differ from the ground state's."}, "notes": ["The gradients are for atoms at rest. Vzz is the tensor's principal value of largest size. A coupling is the size of eQVzz/h, for the isotope's tabulated quadrupole moment Q (Stone, IAEA, INDC(NDS)-0833, 2021).", "Spin–orbit coupling is left out, which can move the gradients at and beside Ir and Sb. In our tests it moved some heavy elements' by next to nothing, and Bi's in Bi₂Se₃ by over half.", "The remaining notes are on the crystal's structure and ground state.", "The gap in r²SCAN is typically 20 to 30% too narrow, by our tests."], "values": {"sites": {"Ir": {"Vzz_1e21_V_per_m2": -5.83, "asymmetry": 0.0, "Vzz_axis": "along ⟨111⟩", "isotope": "191Ir", "quadrupole_coupling_size_MHz": 115, "highest_NQR_line_MHz": 57.5}, "Sb": {"Vzz_1e21_V_per_m2": 41.6, "asymmetry": 0.0, "isotope": "121Sb", "quadrupole_coupling_size_MHz": 546, "highest_NQR_line_MHz": 164}, "Se": {"Vzz_1e21_V_per_m2": 3.83, "asymmetry": 0.0}}}, "structure": {"cell": {"a": 6.229}, "sites": [["Ir", "4a", 0.254, 0.254, 0.254], ["Sb", "4a", 0.626, 0.626, 0.626], ["Se", "4a", 0.8703, 0.8703, 0.8703]], "relaxed_in": "r²SCAN", "starting_structure": "a calculated one from the Materials Project"}, "ground_state": {"method": "r²SCAN", "program": "dft", "energy_above_hull_meV_per_atom": 0, "magnetic_order": "none"}, "notes_on_the_results": {"notes": ["Among the atoms of Ir, Vzz lies along 4 different directions.", "By Löwdin's projections in the DFT code, Ir's d orbitals hold 8.11 electrons, and dxy + dx²−y² − (dxz + dyz)/2 − dz² is −0.11, with z along the axis of Vzz. These counts move charge from anions to cations, so they compare only between sites with like neighbours, and to about 0.03 electron. A positive imbalance makes Vzz more positive, but uneven p orbitals, which aren't counted, often outweigh it.", "The gradient at Ir is less sure than the known error says."]}, "run_times": {"this_property": ["r²SCAN single point with electric field gradients (12 atoms, 250 k-points): 12 s on 4 vCPUs (Intel Xeon).", "r²SCAN single point (12 atoms, 250 k-points): 17 s on 4 vCPUs (AMD EPYC).", "Together these used 1.9 vCPU-minutes."]}}